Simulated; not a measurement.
{"formula": "IrPdPt3", "space_group": "P-1", "property": "relaxed structure and formation energy", "method": {"name": "r²SCAN", "program": "dft", "known_error": "On alloys and other crystals with few anions or none in our tests, it missed measured formation enthalpies by 0.05 eV per atom and volumes by 1.5% on average. Its competing phases and elements may have used any of our builds. Put on one zero, their energies agreed within 0.13 meV per atom in nine of ten, but about one magnetic run in fifty ended in another state."}, "notes": ["A learned potential took the relaxation's first steps, and DFT finished it. No distortion of lower symmetry was looked for, except any that an order of spins or orbitals brings, so the crystal may be unstable against one.", "The values with spin–orbit coupling rest on a further run, with no atom moved. All the others leave it out.", "The hull is built from a list of measured and predicted phases of these elements, in the same method. Most of those were relaxed by a learned potential and then loosely by DFT, which in a few left the potential's cell as it was.", "In our tests the cohesive energies of 22 transition metals missed by 0.4 eV per atom on average, and a compound carries its elements' errors in proportion.", "The states at the Fermi level are averaged over about 0.1 eV.", "A label such as Pt1 counts that element's sites, in the structure's order.", "The formation energy is relative to fcc Ir, fcc Pd (ferromagnetic in r²SCAN, unlike the real metal; the moments lower that metal by about 10 meV per Pd atom) and fcc Pt.", "Our list of phases has no other structure of this formula, so none was compared."], "values": {"formation_energy_eV_per_atom": 0.025, "energy_above_hull_meV_per_atom": 49, "cohesive_energy_eV_per_atom": 5.63, "band_gap_eV": 0.0, "states_at_fermi_level_per_eV_per_atom": 1.52, "unenhanced_sommerfeld_coefficient_mJ_per_K2_per_mol_of_atoms": 3.59, "density_g_per_cm3": 19.62, "volume_Å3_per_atom": 14.96, "magnetic_order": "none", "formation_energy_with_spin_orbit_eV_per_atom": 0.021, "band_gap_with_spin_orbit_eV": 0.0, "states_at_fermi_level_with_spin_orbit_per_eV_per_atom": 1.46, "dimensions_of_bonding": 3, "is_polar": false, "nearest_neighbours_Å": {"Ir–Pt": 2.68, "Pd–Pt": 2.74}, "neighbours": {"Ir": "9 Pt at 2.68 to 2.78 Å, 2 Ir at 2.72 and 2.73 Å and 1 Pd at 2.78 Å [cuboctahedron]", "Pd": "9 Pt at 2.74 to 2.81 Å, 2 Pd at 2.77 and 2.80 Å and 1 Ir at 2.78 Å [cuboctahedron]", "Pt1": "2 Ir at 2.72 and 2.76 Å, 6 Pt at 2.75 to 2.80 Å and 4 Pd (2 at 2.76, 1 at 2.79 and 1 at 2.80 Å) [cuboctahedron]", "Pt2": "3 Pd (1 at 2.74, 1 at 2.77 and 1 at 2.79 Å), 6 Pt at 2.74 to 2.79 Å and 3 Ir (1 at 2.75, 1 at 2.77 and 1 at 2.78 Å) [cuboctahedron]", "Pt3": "4 Ir (1 at 2.68, 1 at 2.77 and 2 at 2.78 Å), 6 Pt at 2.74 to 2.79 Å and 2 Pd at 2.77 and 2.81 Å [cuboctahedron]"}, "lowest_mixture_of_other_formulas": [{"formula": "PdPt3", "space_group": "Cmmm", "share_of_atoms": 0.8, "formation_energy_eV_per_atom": -0.03, "structure_is_from": "Alexandria"}, {"formula": "Ir", "share_of_atoms": 0.2}], "energy_above_that_mixture_meV_per_atom": 49}, "structure": {"cell": {"a": 4.777, "b": 4.803, "c": 7.317, "alpha": 109.18, "beta": 102.49, "gamma": 99.55}, "sites": [["Ir", "2i", 0.1409, 0.2952, 0.045], ["Pd", "2i", 0.3465, 0.6967, 0.4475], ["Pt", "2i", 0.0462, 0.1002, 0.3467], ["Pt", "2i", 0.2552, 0.4967, 0.7518], ["Pt", "2i", 0.4429, 0.8979, 0.1469]], "relaxed_in": "r²SCAN", "before_relaxation": {"source": "a calculated one from the Alexandria database", "space_group": "P-1", "cell": {"a": 4.82, "b": 4.844, "c": 7.365, "alpha": 109.07, "beta": 102.53, "gamma": 99.67}, "sites": [["Ir", "2i", 0.1416, 0.2955, 0.0455], ["Pd", "2i", 0.3468, 0.6967, 0.4474], ["Pt", "2i", 0.0467, 0.1002, 0.3467], ["Pt", "2i", 0.2543, 0.4969, 0.7519], ["Pt", "2i", 0.4434, 0.8978, 0.1468]]}}, "notes_on_the_results": {"notes": ["No lower state came from starting with parallel or opposed spins."]}, "run_times": {"relaxation_and_ground_state": ["The learned potential PET-MAD, first guess at the structure, which DFT may not use (10 atoms): 17 s on 4 vCPUs (AMD EPYC).", "r²SCAN single point (10 atoms, 75 k-points, spin-polarised): 31 s on 4 vCPUs (AMD EPYC).", "r²SCAN single point, 22 runs: from 6 s (10 atoms, 240 k-points, light settings) to 37 s (20 atoms, 120 k-points, spin-polarised, light settings) on 16 vCPUs (AMD EPYC), summing to 7.2 min.", "r²SCAN relaxation, 2 runs (10 atoms): 25 s (300 k-points, 5 steps) and 36 s (624 k-points, 4 steps) on 16 vCPUs (AMD EPYC).", "r²SCAN single point with band energies (10 atoms, 320 k-points, bands at 850 k-points): 30 s on 16 vCPUs (Intel Xeon).", "r²SCAN single point with density of states (10 atoms, 140 k-points, 1,120-point k-mesh for the density of states): 16 s on 16 vCPUs (AMD EPYC).", "r²SCAN+SOC single point with density of states (10 atoms, 140 k-points, 1,120-point k-mesh for the density of states): 65 s on 16 vCPUs (Intel Xeon).", "Together these used 2.7 vCPU-hours."]}}